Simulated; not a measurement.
{"formula": "CoNi2PdAl4", "space_group": "R-3m", "property": "magnetic ground state among collinear orders", "method": {"name": "r²SCAN", "program": "dft", "known_error": "On metals of V to Ni other than oxides and halides in our tests, it told rightly whether a magnet has a net moment or is an antiferromagnet in 82 of 96, made strong magnets' net moments 14% too large on average, and gave moments to 13 of 22 that have no magnetic order. Its competing phases and elements may have used any of our builds. Put on one zero, their energies agreed within 0.13 meV per atom in nine of ten, but about one magnetic run in fifty ended in another state."}, "notes": ["The moments are spins alone, and a site's is that within a sphere whose radius is about 0.4 of its atom's shortest bond.", "r²SCAN puts the magnetic metals Cr, Fe and Co too low in energy beside many of their compounds, so one that has been made can seem unstable, most of all where that element is among its competing phases.", "Plain r²SCAN's moments in the antiferromagnetic metals that we tested were about right where the measured ones are large, but 1 to 2 μB too high where those are about 2 μB or less. Plain r²SCAN also gives moments, small or large, to many metals that have no magnetic order."], "caution": "Some of these results are doubtful; see the notes after them.", "values": {"magnetic_order": "antiferromagnetic", "kind_of_order_is_decided_in_this_method": true, "net_moment_μB_per_formula_unit": 0.0, "site_moments_μB": {"Co": [1.08, -1.08], "Ni": [0.24, -0.24]}, "list_of_orders": [{"order": "the ground state's order (spins opposed in none of the Co–Co pairs at 4.12 Å, none at 7.13 Å and all at 7.16 Å)", "energy_meV_per_magnetic_atom": -28}, {"order": "spins opposed in 2/3 of the Co–Co pairs at 4.12 Å, 2/3 at 7.13 Å and 1/3 at 7.16 Å", "energy_meV_per_magnetic_atom": -6.6}, {"order": "parallel spins", "energy_meV_per_magnetic_atom": 0}, {"order": "spins opposed in 2/3 of the Co–Co pairs at 4.12 Å, 1/3 at 7.13 Å and 2/3 at 7.16 Å", "energy_meV_per_magnetic_atom": 2.1}]}, "structure": {"cell": {"a": 4.116, "c": 20.277}, "sites": [["Co", "3a", 0, 0, 0], ["Ni", "6c", 0, 0, 0.252], ["Pd", "3b", 0, 0, 0.5], ["Al", "6c", 0, 0, 0.1209], ["Al", "6c", 0, 0, 0.3722]], "relaxed_in": "r²SCAN", "starting_structure": "a calculated one from the Alexandria database"}, "ground_state": {"method": "r²SCAN", "program": "dft", "energy_above_hull_meV_per_atom": 45}, "notes_on_the_results": {"notes": ["By their coarse meshes of k-points, the list's energies can be several meV off.", "Spins are parallel out to 7.13 Å, and opposed in all of the Co–Co pairs at 7.16 Å and in none at 8.23 Å. The spins form alternating (001) layers, 6.8 Å apart.", "This is the lowest state found from six collinear starts. The list's distances and energies, per Co, are from rougher runs with fewer k-points, on the structure relaxed from parallel spins. With the two compared states relaxed and with the full k-points, this state lies 36 meV per Co below parallel spins. The list leaves out further states, from +16.8 up."]}}